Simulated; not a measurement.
{"material": "amorphous SiO₂/largely crystalline HfO₂ with an oxide layer of 50% Ca and 50% La", "family": "dipole layers between amorphous silica and largely crystalline hafnia", "design": {"dopant": "Ca", "codopant": "La", "share": 50}, "added_cations_1e14_per_cm2": {"Ca": 3.63, "La": 3.63}, "method": "Learned potentials made this structure. NEP89 quenched the two films, and PET-MAD relaxed them, and then, with every mass set to 25 u, melted the middle of the stack at 5000 K, held it at 3200 K for 4.5 ps, cooled it to 1400 K in 9 ps and then to 100 K, and relaxed it. r²SCAN at 500 eV (PAW, Γ point, dipole correction) then relaxed it for up to 12 steps, towards 0.12 eV/Å. Atoms tagged 0 stayed where the potentials put them, and those tagged 2 moved as one body. The undoped stacks' and crystalline oxides' values were calculated beforehand in the DFT code, with the same PAW files. A threshold shift is the vacuum step of a blank, which is the same stack with a layer of HfO₂, less this stack's.", "check_against_measurements": "This method missed its check: for six elements, differences between mean shifts were 0.32 V off, where 0.25 was allowed and predicting no change gives 0.44. That supports a large change's direction, and not its size. The other quantities are unchecked. No measured shift was compared for Ca.", "limits": "There is no silicon channel, gate metal or fixed charge, and the layer was put at the interface by hand. The potentials have no explicit long-range electrostatics. PET-MAD's energies favour large dipoles more than r²SCAN's do, so it probably exaggerates differences between layers. The slab's free faces can set its gap. The melt's height is fixed by an assumed volume for each oxide, which the added thickness mostly repeats.", "note": "This is one small glass. Its step scatters from glass to glass by 0.6 to 1.2 V, depending on the layer, so only the mean of many is a prediction. A state's shares are as the DFT code divides it among the atoms, and another division would give other shares.", "zero_of_the_shifts": "The blank only adds HfO₂ to HfO₂, which should shift nothing, yet its vacuum step lies 0.26 ± 0.05 V from that of the stack with no layer, for an unknown cause. So the zero of these shifts is unsure by about that much, and those from the blank were mostly more negative than the measured ones.", "threshold_shift_of_all_cells_V": {"mean": -0.722, "standard_error": 0.076, "cells": 127, "mean_from_the_stack_with_no_layer": -0.454}, "r2SCAN": {"vacuum_step_hafnia_less_silica_eV": -1.679, "slab_gap_eV": 3.864, "highest_filled_state_shares": {"O": 0.94, "Si": 0.04, "Hf": 0.0, "La": 0.0, "Ca": 0.02}, "lowest_empty_state_shares": {"O": 0.39, "Si": 0.0, "Hf": 0.61, "La": 0.0, "Ca": 0.0}, "threshold_shift_V": 0.34, "largest_force_left_eV_per_angstrom": 0.102, "dopants": {"Ca": {"effective_coordination_number": 5.46, "oxygen_bond_angstrom": 2.33, "share_of_its_oxygens_on_Si": 0.47, "share_of_its_oxygens_on_Hf": 0.65}, "La": {"effective_coordination_number": 5.7, "oxygen_bond_angstrom": 2.428, "share_of_its_oxygens_on_Si": 0.41, "share_of_its_oxygens_on_Hf": 0.65}}, "Si_O_Si_bridges": 43, "oxygens_on_one_Si": 10, "O_O_bonds": 0}, "structure_from_the_learned_potentials": {"cell_angstrom": [10.5, 10.5, 29.0], "elements": "O Si O O O O Si O O O Si O O O Si O O Si O Si O Si O O O Si O Si Si O Si Si O O O O Si O O O O O Si O O O O O Si Si Si Si O O O O O O O O Si O O Si Si Si O O Si O Si O Hf O O O Hf Hf Hf O O O Hf Hf O O O Hf Hf O O Hf O O O O Hf O O Hf Hf Hf O O O O O O Hf O Hf O O O O O Hf O Hf Hf O Hf O Hf O O O O O O Hf O Hf O O O O O Hf Hf O O O O La O O O O O La Ca Ca O O Ca O Ca O O La La", "tags": "101011110110010110111010100010111101110000100001001010100100000101101100222222211122122112121111122112221122211121212121212121212211221212111211111111111111111111", "positions_angstrom": [[7.89, 2.384, 14.986], [9.276, 6.598, 8.729], [2.376, 10.393, 11.014], [2.996, 5.014, 5.012], [6.584, 2.396, 11.04], [10.353, 9.919, 11.625], [0.031, 4.943, 12.6], [5.61, 1.642, 16.074], [1.563, 6.036, 6.743], [8.696, 6.266, 10.19], [1.038, 0.52, 11.731], [9.256, 2.443, 7.297], [2.486, 1.594, 8.736], [8.3, 8.256, 11.902], [8.118, 1.306, 7.186], [8.051, 0.293, 11.012], [3.916, 5.871, 11.884], [5.619, 5.34, 8.283], [4.144, 2.833, 12.297], [3.208, 0.526, 9.74], [8.585, 10.129, 13.656], [3.418, 9.474, 7.266], [3.187, 4.73, 13.984], [8.483, 7.932, 8.211], [4.522, 1.159, 10.362], [4.455, 5.193, 5.715], [5.246, 6.572, 5.353], [1.819, 4.564, 6.08], [5.224, 1.752, 11.682], [4.248, 5.209, 7.373], [4.025, 3.316, 13.831], [0.061, 3.096, 10.097], [10.416, 3.88, 13.803], [8.996, 2.659, 10.036], [0.328, 7.123, 8.676], [5.032, 8.049, 11.108], [8.786, 9.792, 12.064], [0.177, 4.35, 11.1], [0.644, 3.569, 8.584], [4.739, 2.2, 7.429], [10.146, 8.079, 6.301], [4.772, 8.794, 6.69], [8.183, 6.66, 11.672], [6.522, 4.073, 7.764], [7.016, 1.912, 6.152], [3.622, 9.763, 8.869], [6.17, 6.789, 7.811], [5.429, 0.601, 12.783], [5.922, 2.996, 6.673], [5.887, 7.631, 6.438], [7.732, 1.645, 10.156], [8.675, 8.676, 6.785], [1.331, 0.782, 13.273], [8.685, 10.321, 6.834], [0.781, 1.846, 10.828], [0.257, 4.085, 5.976], [2.465, 3.141, 6.601], [9.176, 5.902, 12.743], [2.119, 8.528, 7.119], [7.323, 1.287, 8.6], [10.026, 3.853, 7.43], [3.101, 0.407, 6.533], [5.366, 3.873, 5.413], [5.247, 6.488, 11.146], [0.922, 7.451, 7.182], [6.409, 2.884, 15.462], [6.673, 6.162, 11.936], [9.201, 5.213, 7.83], [2.871, 6.049, 13.074], [5.355, 5.481, 9.846], [3.167, 1.871, 7.281], [7.318, 8.254, 5.947], [9.805, 2.474, 22.458], [8.45, 9.478, 23.919], [3.2, 5.974, 23.929], [8.45, 5.973, 23.92], [9.818, 5.973, 22.452], [7.149, 4.221, 23.558], [9.818, 9.475, 22.45], [9.318, 6.051, 20.162], [4.456, 9.437, 20.329], [7.224, 9.751, 19.694], [1.903, 7.723, 23.559], [7.155, 7.724, 23.55], [3.957, 5.962, 20.273], [8.392, 0.738, 21.968], [6.0, 2.476, 23.987], [0.46, 2.504, 18.544], [8.382, 7.952, 19.829], [3.142, 4.216, 21.978], [3.889, 3.946, 17.985], [1.896, 0.726, 23.566], [4.399, 6.1, 16.276], [4.311, 8.017, 17.995], [6.774, 7.431, 18.728], [9.633, 8.005, 18.161], [5.801, 9.353, 18.338], [0.748, 2.474, 23.988], [5.671, 4.222, 22.174], [3.134, 0.717, 19.755], [3.144, 4.074, 19.825], [4.566, 5.974, 22.456], [0.422, 4.221, 22.175], [6.01, 5.979, 23.978], [1.651, 7.174, 18.769], [3.196, 2.507, 14.952], [3.154, 7.726, 21.974], [5.67, 0.728, 22.174], [4.554, 2.475, 22.465], [1.406, 4.486, 18.71], [3.222, 7.828, 19.791], [6.94, 9.449, 16.698], [6.011, 9.472, 23.98], [1.955, 9.551, 19.685], [5.681, 7.726, 22.162], [9.707, 2.54, 20.337], [7.149, 0.727, 23.557], [7.336, 2.231, 19.501], [4.565, 9.476, 22.458], [0.753, 9.634, 17.957], [3.192, 2.477, 23.947], [6.057, 5.868, 17.458], [8.393, 4.215, 21.97], [8.158, 4.054, 19.837], [0.759, 5.978, 23.982], [10.226, 9.977, 16.159], [3.199, 9.477, 23.93], [4.389, 2.477, 20.314], [0.422, 0.728, 22.175], [3.141, 0.738, 21.979], [3.592, 7.941, 15.89], [9.854, 0.758, 18.392], [1.897, 4.221, 23.565], [8.442, 2.476, 23.938], [2.134, 9.044, 16.617], [0.433, 7.725, 22.165], [4.547, 0.482, 18.266], [8.405, 7.726, 21.965], [8.577, 0.74, 19.912], [0.1, 6.044, 18.397], [9.655, 9.462, 20.386], [0.758, 9.471, 23.981], [6.648, 3.986, 16.63], [9.351, 4.192, 18.228], [2.393, 4.413, 16.3], [6.506, 4.79, 19.114], [0.459, 2.899, 16.506], [1.866, 0.963, 17.941], [7.625, 6.359, 16.328], [3.071, 7.393, 13.954], [8.74, 8.341, 15.86], [5.59, 2.557, 18.272], [4.024, 9.279, 12.571], [0.25, 5.949, 16.424], [1.301, 5.956, 12.728], [3.456, 0.672, 16.206], [1.899, 2.382, 19.99], [6.497, 0.11, 14.677], [4.552, 9.408, 15.087], [5.574, 3.588, 14.264], [9.032, 4.481, 15.743], [10.23, 1.349, 14.773]]}, "structure_after_r2SCAN": {"cell_angstrom": [10.5, 10.5, 29.0], "elements": "O Si O O O O Si O O O Si O O O Si O O Si O Si O Si O O O Si O Si Si O Si Si O O O O Si O O O O O Si O O O O O Si Si Si Si O O O O O O O O Si O O Si Si Si O O Si O Si O Hf O O O Hf Hf Hf O O O Hf Hf O O O Hf Hf O O Hf O O O O Hf O O Hf Hf Hf O O O O O O Hf O Hf O O O O O Hf O Hf Hf O Hf O Hf O O O O O O Hf O Hf O O O O O Hf Hf O O O O La O O O O O La Ca Ca O O Ca O Ca O O La La", "tags": "101011110110010110111010100010111101110000100001001010100100000101101100222222211122122112121111122112221122211121212121212121212211221212111211111111111111111111", "positions_angstrom": [[8.17, 2.764, 14.742], [9.276, 6.598, 8.729], [2.51, 10.469, 11.028], [2.996, 5.014, 5.012], [6.672, 2.509, 10.949], [10.49, 10.02, 11.533], [0.184, 5.12, 12.513], [5.906, 2.013, 15.843], [1.563, 6.036, 6.743], [8.724, 6.304, 10.202], [1.175, 0.61, 11.722], [9.256, 2.443, 7.297], [2.486, 1.594, 8.736], [8.481, 8.338, 11.925], [8.118, 1.306, 7.186], [8.108, 0.334, 10.987], [3.944, 6.32, 11.684], [5.619, 5.34, 8.283], [4.245, 3.073, 12.09], [3.281, 0.562, 9.712], [8.803, 10.309, 13.583], [3.418, 9.474, 7.266], [3.392, 5.019, 13.757], [8.483, 7.932, 8.211], [4.611, 1.224, 10.268], [4.455, 5.193, 5.715], [5.246, 6.572, 5.353], [1.819, 4.564, 6.08], [5.287, 1.919, 11.558], [4.248, 5.209, 7.373], [4.224, 3.598, 13.616], [0.122, 3.147, 10.105], [10.735, 4.099, 13.744], [9.079, 2.662, 10.034], [0.328, 7.123, 8.676], [5.381, 8.268, 10.901], [8.942, 9.89, 12.01], [0.232, 4.453, 11.046], [0.644, 3.569, 8.584], [4.739, 2.2, 7.429], [10.146, 8.079, 6.301], [4.772, 8.794, 6.69], [8.268, 6.751, 11.684], [6.522, 4.073, 7.764], [7.016, 1.912, 6.152], [3.622, 9.763, 8.869], [6.17, 6.789, 7.811], [5.482, 0.833, 12.714], [5.922, 2.996, 6.673], [5.887, 7.631, 6.438], [7.795, 1.68, 10.123], [8.675, 8.676, 6.785], [1.479, 0.872, 13.254], [8.685, 10.321, 6.834], [0.903, 1.958, 10.864], [0.257, 4.085, 5.976], [2.465, 3.141, 6.601], [9.273, 5.974, 12.738], [2.119, 8.528, 7.119], [7.323, 1.287, 8.6], [10.026, 3.853, 7.43], [3.101, 0.407, 6.533], [5.366, 3.873, 5.413], [5.403, 6.696, 11.029], [0.922, 7.451, 7.182], [6.679, 3.256, 15.192], [6.74, 6.309, 11.949], [9.201, 5.213, 7.83], [2.957, 6.351, 12.926], [5.446, 5.533, 9.853], [3.167, 1.871, 7.281], [7.318, 8.254, 5.947], [10.26, 2.866, 22.25], [8.905, 9.87, 23.71], [3.654, 6.365, 23.72], [8.904, 6.365, 23.712], [10.272, 6.364, 22.243], [7.603, 4.613, 23.349], [10.272, 9.867, 22.241], [9.731, 6.428, 19.973], [4.905, 9.808, 20.118], [7.654, 10.134, 19.46], [2.358, 8.115, 23.35], [7.609, 8.116, 23.341], [4.401, 6.34, 20.069], [8.846, 1.13, 21.76], [6.455, 2.868, 23.778], [0.883, 2.87, 18.396], [8.79, 8.336, 19.626], [3.596, 4.608, 21.769], [4.281, 4.302, 17.782], [2.35, 1.118, 23.357], [4.72, 6.426, 16.067], [4.737, 8.331, 17.79], [7.167, 7.801, 18.564], [10.031, 8.346, 17.987], [6.21, 9.709, 18.132], [1.202, 2.866, 23.779], [6.125, 4.613, 21.965], [3.567, 1.091, 19.554], [3.575, 4.451, 19.624], [5.02, 6.366, 22.247], [0.876, 4.613, 21.967], [6.464, 6.371, 23.77], [2.047, 7.544, 18.628], [3.435, 2.803, 14.767], [3.609, 8.118, 21.766], [6.124, 1.12, 21.965], [5.008, 2.867, 22.256], [1.812, 4.86, 18.556], [3.652, 8.202, 19.591], [7.327, 9.832, 16.498], [6.466, 9.864, 23.771], [2.397, 9.922, 19.536], [6.135, 8.117, 21.953], [10.124, 2.928, 20.141], [7.603, 1.118, 23.348], [7.752, 2.624, 19.288], [5.02, 9.867, 22.249], [1.114, 9.994, 17.857], [3.646, 2.869, 23.738], [6.384, 6.264, 17.273], [8.847, 4.607, 21.761], [8.555, 4.444, 19.639], [1.213, 6.369, 23.774], [10.618, 10.291, 16.042], [3.654, 9.869, 23.721], [4.834, 2.86, 20.105], [0.876, 1.12, 21.966], [3.595, 1.129, 21.77], [3.872, 8.237, 15.731], [10.243, 1.152, 18.199], [2.351, 4.613, 23.356], [8.896, 2.868, 23.729], [2.522, 9.409, 16.534], [0.887, 8.116, 21.957], [4.954, 0.836, 18.048], [8.86, 8.118, 21.756], [8.97, 1.13, 19.71], [0.505, 6.413, 18.222], [10.093, 9.852, 20.164], [1.212, 9.863, 23.772], [6.921, 4.383, 16.342], [9.741, 4.585, 18.042], [2.729, 4.73, 16.122], [6.917, 5.152, 18.873], [0.817, 3.237, 16.372], [2.262, 1.321, 17.799], [7.96, 6.734, 16.157], [3.164, 7.662, 13.857], [9.143, 8.672, 15.632], [6.001, 2.921, 18.039], [4.293, 9.416, 12.42], [0.639, 6.296, 16.248], [1.392, 6.217, 12.563], [3.776, 0.979, 16.016], [2.338, 2.759, 19.828], [6.749, 0.408, 14.512], [4.868, 9.634, 14.897], [5.787, 3.879, 13.984], [9.337, 4.841, 15.618], [10.487, 1.686, 14.714]]}, "run_times": ["melt and quench of 2 cells with the learned potential PET-MAD, 64 runs (162 atoms): 2,109 to 5,651 s each on 4 vCPUs (AMD EPYC, Intel Xeon).", "r²SCAN relaxation, 128 runs (162 atoms): 99 to 1,797 s each on 16 vCPUs (AMD EPYC, Intel Xeon).", "HSE06 single point, 4 runs (162 atoms): 420 to 709 s each on 16 vCPUs (AMD EPYC)."]}